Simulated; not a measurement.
{"formula": "V4MoPt5", "space_group": "P4/mmm", "property": "magnetic moments under pressure", "method": {"name": "r²SCAN, from cells of slightly less and more volume with the shape and atoms relaxed, at 0 K", "program": "dft", "known_error": "In our tests of r²SCAN on three strongly magnetic metals, the net moment's fall with pressure was within 12% of the measured one in two of them, but three times too small in YFe₂, and in 29 crystals whose d ln m/d ln V was 1 or more, another meta-GGA found no magnetic order in half, and typically differed by a factor of two in the rest."}, "notes": ["r²SCAN can give V, Cr or Mn moments that are too large, or that the real metal lacks, and may then make it far too soft. In one test, on ten metals in which a third or more of the atoms were of those elements and had at least 1 μB, three bulk moduli were 24 to 43% below the measured ones, and the rest within 18%.", "The values leave out spin–orbit coupling."], "caution": "The crystal's structure or ground state is in some doubt; see the notes after the results.", "values": {"log_moment_slope_with_log_volume": 6.12, "hydrostatic_bulk_modulus_GPa": 210}, "structure": {"cell": {"a": 2.707, "c": 19.685}, "sites": [["V", "2g", 0, 0, 0.2044], ["V", "2g", 0, 0, 0.4014], ["Mo", "1a", 0, 0, 0], ["Pt", "1d", 0.5, 0.5, 0.5], ["Pt", "2h", 0.5, 0.5, 0.1039], ["Pt", "2h", 0.5, 0.5, 0.3038]], "relaxed_in": "r²SCAN", "starting_structure": "a calculated one from the Alexandria database"}, "ground_state": {"method": "r²SCAN", "program": "dft", "energy_above_hull_meV_per_atom": 44, "magnetic_order": "antiferromagnetic"}, "notes_on_the_results": {"notes": ["With 2% less and more volume (steps of 0.02 in ln V), and the shape and atoms relaxed, in the same magnetic order, the pressure changes by +4.35 and −4.07 GPa, which is a bulk modulus of 210 GPa. Each 1% of volume changes a by 0.35% and c by 0.30%.", "The integral of the spin density's size, which is 0.55 μB per atom, changes by −14.25% when squeezed and by +10.23% when stretched, so d ln m/d ln V is 6.12.", "The remaining notes are on the crystal's structure and ground state.", "Only some starts reach its moments, and DFT often gives such a metal moments that the real one lacks, so this one's may not be real."]}, "run_times": {"this_property": ["r²SCAN relaxation in a fixed cell, 9 runs (20 atoms, 324 k-points, spin-polarised): from 73 s (2 steps) to 3.1 min (4 steps) on 16 vCPUs (AMD EPYC), summing to 19 min."]}}